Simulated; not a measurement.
{"formula": "La4Au3Sn", "space_group": "Pmm2", "property": "plasma frequency and Fermi velocity", "method": {"name": "r²SCAN", "program": "The DFT code and BoltzTraP2 26.3.1", "known_error": "In our tests on 28 metals, its plasma frequencies missed the measured ones by 13% in the median and were mostly too high, most of all in the magnets Fe and FeSn, at 1.7 and 2.6 times the measured."}, "notes": ["BoltzTraP2 interpolated the bands from 168 irreducible k-points. The sums over the Fermi surface are at 300 K, without spin–orbit coupling. The plasma frequency is Drude's, unscreened. All electrons are taken to have one mean free path λ, which isn't calculated. Correlations that make electrons heavier are left out.", "These are the figures of the magnetic order that is given, and can change much with that order."], "caution": "The crystal's structure or ground state is in some doubt; see the notes after the results.", "structure": {"cell": {"a": 4.24, "b": 4.735, "c": 11.578}, "sites": [["La", "1a", 0, 0, 0], ["La", "1b", 0, 0.5, 0.2857], ["La", "1c", 0.5, 0, 0.5083], ["La", "1d", 0.5, 0.5, 0.7718], ["Au", "1a", 0, 0, 0.7259], ["Au", "1b", 0, 0.5, 0.5579], ["Au", "1c", 0.5, 0, 0.2341], ["Sn", "1d", 0.5, 0.5, 0.0625]], "relaxed_in": "r²SCAN", "starting_structure": "a calculated one from the Alexandria database"}, "values": {"plasma_frequency_eV": 2.85, "rms_fermi_velocity_1e5_m_per_s": 3.23, "resistivity_times_mean_free_path_1e-16_ohm_m2": 21.4, "lowest_plasma_frequency_eV": 1.77, "highest_plasma_frequency_eV": 3.38, "resistivity_times_mean_free_path_along_best_axis_1e-16_ohm_m2": 16.6, "resistivity_times_mean_free_path_along_worst_axis_1e-16_ohm_m2": 50.1, "spin_polarisation_of_current_percent": -6}, "ground_state": {"method": "r²SCAN", "program": "dft", "energy_above_hull_meV_per_atom": 45, "magnetic_order": "ferromagnetic", "kind_of_order_is_decided_in_this_method": false}, "notes_on_the_results": {"notes": ["The plasma frequency is 3.38 eV along a, 3.14 along b and 1.77 along c, with a root mean square of 2.85.", "The resistivity times λ is 16.6 × 10⁻¹⁶ Ω m² along b, 16.7 along a and 50.1 along c, with a harmonic mean of 21.4.", "The mean plasma frequency is 1.96 eV for the majority spin and 2.07 eV for the minority spin, which add in squares. In these sums the two spins have 0.46 and 0.41 states per eV and atom, with root-mean-square velocities of 3.04 and 3.44 × 10⁵ m/s. With one relaxation time, the current's spin polarisation is 6%, in favour of the minority spin.", "The remaining notes are on the crystal's structure and ground state.", "The magnetic order is undecided, since the lowest states are too close to rank with confidence. DFT often gives a metal weak moments that the real one lacks, so this one's may not be real."]}, "run_times": {"this_property": ["r²SCAN single point with band energies, 3 runs (8 atoms, 378 k-points, spin-polarised): from 61 s (bands at 168 k-points) to 88 s (bands at 320 k-points) on 16 vCPUs (AMD EPYC), summing to 3.5 min.", "BoltzTraP2, band interpolation and Boltzmann transport, 2 runs (8 atoms, 15 bands): 5 s (72 irreducible k-points) and 6 s (168 irreducible k-points) on 4 vCPUs (Intel Xeon).", "Together these used 58 vCPU-minutes."]}}